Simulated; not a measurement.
{"formula": "Pd2AgAs", "space_group": "Cmcm", "property": "plasma frequency and Fermi velocity", "method": {"name": "r²SCAN", "program": "The DFT code and BoltzTraP2 26.3.1", "known_error": "In our tests on 28 metals, its plasma frequencies missed the measured ones by 13% in the median and were mostly too high, most of all in the magnets Fe and FeSn, at 1.7 and 2.6 times the measured."}, "notes": ["BoltzTraP2 interpolated the bands from 700 irreducible k-points. The sums over the Fermi surface are at 300 K, without spin–orbit coupling. The plasma frequency is Drude's, unscreened. All electrons are taken to have one mean free path λ, which isn't calculated. Correlations that make electrons heavier are left out."], "structure": {"cell": {"a": 3.476, "b": 10.402, "c": 7.215}, "sites": [["Pd", "8f", 0, 0.1367, 0.0435], ["Ag", "4c", 0, 0.4636, 0.25], ["As", "4c", 0, 0.7404, 0.25]], "relaxed_in": "r²SCAN", "starting_structure": "a calculated one from the Alexandria database"}, "values": {"plasma_frequency_eV": 4.23, "rms_fermi_velocity_1e5_m_per_s": 5.68, "resistivity_times_mean_free_path_1e-16_ohm_m2": 17.2, "lowest_plasma_frequency_eV": 3.78, "highest_plasma_frequency_eV": 4.64, "resistivity_times_mean_free_path_along_best_axis_1e-16_ohm_m2": 15.9, "resistivity_times_mean_free_path_along_worst_axis_1e-16_ohm_m2": 19.5}, "ground_state": {"method": "r²SCAN", "program": "dft", "energy_above_hull_meV_per_atom": 35, "magnetic_order": "none"}, "notes_on_the_results": {"notes": ["The plasma frequency is 4.64 eV along a, 4.22 along c and 3.78 along b, with a root mean square of 4.23. On their own k-mesh, these sums have 0.35 states per eV and atom at the Fermi level.", "The resistivity times λ is 15.9 × 10⁻¹⁶ Ω m² along a, 16.4 along c and 19.5 along b, with a harmonic mean of 17.2."]}, "run_times": {"this_property": ["r²SCAN single point with band energies (8 atoms, 400 k-points, bands at 120 k-points): 30 s on 4 vCPUs (AMD EPYC).", "r²SCAN single point with band energies, 4 runs (8 atoms, 400 k-points): from 15 s (bands at 700 k-points) to 16 s (bands at 320 k-points) on 16 vCPUs (AMD EPYC), summing to 63 s.", "BoltzTraP2, band interpolation and Boltzmann transport, 3 runs (8 atoms, 6 bands): from 10 s (120 irreducible k-points) to 13 s (700 irreducible k-points) on 4 vCPUs (AMD EPYC), summing to 35 s.", "Together these used 21 vCPU-minutes."]}}